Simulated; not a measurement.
{"formula": "CaMn2O4", "space_group": "Pnma", "property": "magnetic ground state among collinear orders", "method": {"name": "r²SCAN+U (U = 1.7 eV on Mn)", "program": "dft", "known_error": "On oxides and halides with a U in our tests, it told rightly whether a magnet has a net moment or is an antiferromagnet in 158 of 184, missed measured ordered moments by 0.3 μB on average, and gave an order to 10 of 11 that really have none. Its competing phases and elements may have used any of our builds. Put on one zero, their energies agreed within 0.13 meV per atom in nine of ten, but about one magnetic run in fifty ended in another state."}, "notes": ["The moments are spins alone, and a site's is that within a sphere whose radius is about 0.4 of its atom's shortest bond.", "A label such as Mn1 counts that element's sites, in the structure's order.", "In our tests on oxides, the gap in r²SCAN with a U missed measured ones by 0.5 eV on average, and was about as often too wide as too narrow."], "caution": "Some of these results are doubtful; see the notes after them.", "values": {"magnetic_order": "antiferromagnetic", "kind_of_order_is_decided_in_this_method": true, "net_moment_μB_per_formula_unit": 0.0, "site_moments_μB": {"Mn1": [3.37, -3.37], "Mn2": [3.34, -3.34], "O1": [0.05, -0.05], "O3": [0.07, -0.07]}, "list_of_orders": [{"order": "the ground state's order (spins opposed in all of the Mn1–Mn1 pairs at 3.04 Å, all of the Mn2–Mn2 pairs at 3.06 Å, none at 3.11 Å, none of the Mn1–Mn2 pairs at 3.60 Å, none at 3.63 Å and none of the Mn1–Mn1 pairs at 5.43 Å)", "energy_meV_per_magnetic_atom": -20}, {"order": "spins opposed in all of the Mn1–Mn1 pairs at 3.04 Å, all of the Mn2–Mn2 pairs at 3.06 Å, none at 3.11 Å, all of the Mn1–Mn2 pairs at 3.60 Å, none at 3.63 Å and all of the Mn1–Mn1 pairs at 5.43 Å", "energy_meV_per_magnetic_atom": -16.3}, {"order": "spins opposed in all of the Mn1–Mn1 pairs at 3.04 Å, half of the Mn2–Mn2 pairs at 3.06 Å, none at 3.11 Å, 1/4 of the Mn1–Mn2 pairs at 3.60 Å, 1/4 at 3.63 Å and none of the Mn1–Mn1 pairs at 5.43 Å", "energy_meV_per_magnetic_atom": -8.6}, {"order": "parallel spins", "energy_meV_per_magnetic_atom": 0}]}, "structure": {"cell": {"a": 9.083, "b": 3.108, "c": 10.573}, "sites": [["Ca", "4c", 0.2431, 0.25, 0.1589], ["Mn", "4c", 0.0639, 0.25, 0.3908], ["Mn", "4c", 0.0784, 0.25, 0.8959], ["O", "4c", 0.0862, 0.25, 0.5692], ["O", "4c", 0.2805, 0.25, 0.838], ["O", "4c", 0.3875, 0.25, 0.5305], ["O", "4c", 0.4843, 0.25, 0.2764]], "relaxed_in": "r²SCAN+U (U = 1.7 eV on Mn)", "starting_structure": "a calculated one from the Materials Project"}, "ground_state": {"method": "r²SCAN+U", "program": "dft", "energy_above_hull_meV_per_atom": 52}, "notes_on_the_results": {"notes": ["By their coarse meshes of k-points, the list's energies can be several meV off.", "The crystal lies 52 meV per atom above another structure of this formula, a measured one (COD 9012372) in space group Pbcm.", "Spins are opposed in all of the Mn1–Mn1 pairs at 3.02 Å and in all of the Mn2–Mn2 pairs at 3.05 Å. The spins form (001) layers 2.3 to 3.0 Å apart, two up and two down.", "This is the lowest state found from 53 collinear starts. The list's distances and energies, per Mn, are from rougher runs with fewer k-points, on the structure relaxed from parallel spins. With the two compared states relaxed and with the full k-points, this state lies 23 meV per Mn below parallel spins. The list leaves out further states, from −8.3 up.", "The electrons with a U may settle in several states, and this is the lowest that a search found in this cell."]}}